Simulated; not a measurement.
{"material": "amorphous Cu₆₇Zr₃₃", "family": "amorphous metals", "design": {"base": "Cu", "second": "Zr", "second_percent": 33, "third": null, "third_percent": 0, "fourth": null, "fourth_percent": 0}, "nominal_atomic_percent": {"Cu": 67.0, "Zr": 33.0}, "method": "One cell of this glass, which learned potentials quenched from the melt and DFT then relaxed. One cell's values scatter about the glass's. So fast a quench leaves more disorder than a real glass has, and the composition may really crystallise or unmix. VASP then calculated the cells in r²SCAN at one k-point, without spin. A cell counts as relaxed if no force is over 0.15 eV/Å. For the moduli, our DFT code relaxed the atoms of this cell further, to a tolerance of 0.01 eV/Å, in r²SCAN at one k-point, at VASP's volume and with spin treated as in VASP. No atom moved by more than 0.02 Å. Our DFT code then relaxed the atoms again under each of six strains, at ±1%. A cell gives no moduli if an atom then moves by over 0.15 Å. One k-point is coarse for a metal, so a finer mesh could move the moduli either way. The moduli are Voigt's averages, an upper bound. Neighbours are counted within the mean of their solid-angle shells, and their means are over the atoms. The mean bond length averages each kind of bond's median. The formation energy is from the elements' crystals and molecules, whose runs had their own cutoff and k-meshes, with no correction.", "check_against_measurements": {"summary": "Against measurements on amorphous metals, this method's mean error, and its root-mean-square error in a change, were: density 3% high and 9% (31 cases); Young's modulus 9% low and 17% (58 cases, and 2 with no value). Over amorphous materials of all sorts, they were 1% high and 2% for 50 bond lengths, and 1% high and 13% for 53 coordination numbers. No formation energy or thermal conductivity was compared. Magnetisations were compared almost only for alloys rich in Fe, Co and Ni. The spins start parallel, so a dilute alloy can keep a moment here and really be no ferromagnet, as Co₄₅Y₅₅ did, with 0.12 T. Moduli for which DFT relaxed the atoms under strain, as here, weren't compared with measurements. In those that were, a learned potential proposed how the atoms shift, which relaxes them less fully, and so gives stiffer values. So this record's method is probably further below measured moduli, on average, than that comparison shows.", "properties": {"density": {"bar": "missed, with an error in a change of 9%, against a bar of 5.5% and 80% for predicting no change", "least_change_taken_as_resolved": "10%"}, "Young's modulus": {"bar": "unchecked", "least_change_taken_as_resolved": "22%"}}}, "atoms_in_the_cell": {"Cu": 66, "Zr": 33}, "density_g_per_cm3": 7.871, "youngs_modulus_gpa": 78.788, "mean_coordination": 11.96, "mean_bond_length_angstrom": 2.781, "formation_energy_ev_per_atom": -0.071, "bulk_modulus_gpa": 133.117, "shear_modulus_gpa": 28.111, "failures": [], "structure_from_the_learned_potential": {"cubic_cell_side_angstrom": 11.503, "positions_angstrom": {"Cu": [[3.093, 1.037, 3.897], [6.256, 1.592, 11.445], [5.415, 10.862, 6.859], [9.947, 1.137, 1.655], [10.469, 1.352, 10.699], [3.611, 7.139, 0.164], [8.106, 9.666, 2.464], [5.179, 4.167, 5.76], [1.835, 6.743, 7.432], [8.341, 0.262, 11.27], [6.001, 8.853, 8.04], [9.796, 10.426, 5.836], [10.833, 3.674, 5.939], [11.403, 0.431, 6.88], [7.866, 7.502, 3.789], [0.643, 0.98, 2.784], [6.52, 10.447, 0.764], [3.715, 5.9, 4.011], [6.269, 5.529, 3.755], [5.393, 8.8, 10.586], [9.215, 7.757, 5.904], [5.002, 1.686, 7.678], [0.373, 4.815, 7.993], [6.576, 3.411, 1.723], [10.425, 4.896, 10.025], [10.144, 10.846, 3.355], [4.482, 11.185, 11.322], [2.787, 11.21, 1.806], [0.944, 1.855, 5.184], [4.038, 6.229, 6.344], [8.056, 4.538, 9.122], [4.286, 9.307, 1.16], [7.87, 0.428, 6.978], [0.881, 0.226, 9.28], [11.143, 3.603, 3.55], [3.464, 4.87, 10.462], [0.913, 0.518, 0.292], [5.785, 3.107, 9.559], [3.998, 10.276, 8.961], [8.55, 6.163, 10.989], [10.509, 7.571, 11.117], [3.341, 2.489, 5.851], [4.787, 1.165, 1.847], [1.298, 2.452, 7.586], [0.8, 9.952, 2.084], [4.514, 3.338, 0.462], [11.366, 9.218, 9.638], [5.752, 5.092, 8.123], [1.849, 3.079, 3.294], [4.806, 5.541, 1.757], [2.067, 8.94, 8.595], [0.649, 5.968, 3.413], [9.228, 5.102, 7.015], [9.031, 7.623, 1.531], [8.976, 3.251, 2.587], [7.175, 6.925, 8.941], [1.641, 7.449, 5.096], [0.002, 2.879, 1.24], [11.183, 6.311, 6.027], [7.936, 1.861, 9.289], [0.781, 7.569, 1.236], [7.833, 5.436, 1.817], [7.153, 3.276, 4.182], [2.503, 2.12, 1.19], [8.332, 9.192, 7.677], [5.335, 7.795, 4.241]], "Zr": [[9.689, 11.079, 8.838], [3.507, 1.593, 10.085], [2.124, 9.661, 11.097], [8.038, 8.829, 10.532], [1.349, 10.538, 4.535], [0.244, 9.022, 6.859], [6.3, 7.786, 1.662], [4.433, 3.396, 3.301], [3.385, 4.021, 8.048], [10.269, 10.113, 0.646], [4.81, 10.4, 3.467], [9.925, 7.08, 8.52], [2.769, 8.034, 2.839], [8.667, 3.123, 11.471], [10.663, 8.219, 3.664], [9.633, 1.505, 4.845], [2.624, 0.193, 7.089], [7.379, 3.134, 6.913], [2.23, 4.961, 1.385], [0.994, 3.175, 10.346], [4.12, 7.235, 8.895], [10.56, 5.405, 1.259], [6.055, 5.439, 10.93], [10.203, 2.693, 8.243], [9.194, 5.273, 4.371], [7.372, 9.855, 5.13], [7.444, 0.823, 2.482], [6.775, 6.625, 6.245], [1.273, 6.486, 10.095], [3.676, 8.907, 6.159], [5.737, 1.202, 5.109], [6.389, 11.277, 9.355], [1.754, 4.684, 5.509]]}}, "structure_relaxed_by_dft": {"cubic_cell_side_angstrom": 11.497, "positions_angstrom": {"Cu": [[3.044, 1.057, 3.786], [6.287, 1.598, 11.449], [5.31, 10.907, 6.883], [9.911, 1.105, 1.698], [10.505, 1.272, 10.761], [3.623, 7.09, 0.133], [8.152, 9.723, 2.518], [5.132, 4.105, 5.782], [1.803, 6.717, 7.433], [8.358, 0.241, 11.246], [6.038, 8.913, 7.958], [9.666, 10.446, 5.822], [10.73, 3.531, 5.954], [11.361, 0.456, 6.828], [7.893, 7.468, 3.795], [0.65, 0.954, 2.746], [6.533, 10.46, 0.776], [3.551, 5.741, 4.021], [6.291, 5.46, 3.813], [5.47, 8.775, 10.556], [9.195, 7.8, 5.886], [4.947, 1.781, 7.639], [0.284, 4.825, 7.991], [6.617, 3.504, 1.721], [10.449, 4.87, 10.129], [10.264, 10.795, 3.398], [4.484, 11.144, 11.302], [2.805, 11.168, 1.76], [0.905, 1.825, 5.11], [3.996, 6.179, 6.294], [8.007, 4.608, 9.124], [4.275, 9.255, 1.092], [7.75, 0.419, 6.957], [0.874, 0.146, 9.268], [11.11, 3.579, 3.556], [3.504, 4.826, 10.375], [0.992, 0.496, 0.282], [5.709, 3.179, 9.581], [3.955, 10.232, 8.966], [8.542, 6.183, 11.016], [10.555, 7.531, 11.121], [3.257, 2.513, 5.759], [4.784, 1.139, 1.809], [1.219, 2.459, 7.537], [0.891, 9.856, 2.104], [4.566, 3.364, 0.485], [11.268, 9.196, 9.566], [5.704, 5.137, 8.161], [1.846, 3.168, 3.273], [4.81, 5.639, 1.861], [2.007, 8.942, 8.494], [0.79, 5.873, 3.354], [9.232, 5.03, 7.013], [9.103, 7.676, 1.564], [8.984, 3.247, 2.547], [7.073, 7.028, 9.04], [1.657, 7.412, 5.098], [0.009, 2.855, 1.226], [11.128, 6.337, 6.036], [7.769, 1.941, 9.258], [0.875, 7.501, 1.212], [7.858, 5.5, 1.838], [7.151, 3.194, 4.173], [2.527, 2.122, 1.204], [8.396, 9.157, 7.716], [5.322, 7.674, 4.213]], "Zr": [[9.646, 11.155, 8.792], [3.565, 1.634, 10.118], [2.091, 9.618, 11.005], [8.126, 8.934, 10.509], [1.435, 10.517, 4.52], [0.137, 9.064, 6.786], [6.382, 7.851, 1.645], [4.464, 3.351, 3.261], [3.301, 4.061, 7.985], [10.371, 10.065, 0.678], [4.8, 10.35, 3.422], [9.889, 6.977, 8.547], [2.869, 7.935, 2.809], [8.673, 3.098, 11.439], [10.79, 8.121, 3.691], [9.555, 1.483, 4.787], [2.599, 0.194, 7.084], [7.348, 3.134, 6.849], [2.281, 4.899, 1.275], [0.997, 3.043, 10.279], [4.116, 7.303, 8.845], [10.551, 5.399, 1.331], [6.004, 5.514, 10.974], [10.126, 2.7, 8.318], [9.146, 5.221, 4.392], [7.226, 9.731, 5.201], [7.382, 0.866, 2.511], [6.795, 6.594, 6.312], [1.311, 6.448, 10.095], [3.725, 8.868, 6.122], [5.622, 1.145, 5.06], [6.325, 11.31, 9.346], [1.587, 4.614, 5.538]]}}, "run_times": ["tight r²SCAN relaxation in our DFT code, 6 runs (99 to 101 atoms): 35 to 135 s each on 16 vCPUs (AMD EPYC, Intel Xeon).", "r²SCAN relaxations in our DFT code at a strain of each sign, 27 runs (99 to 101 atoms): 61 to 181 s each on 16 vCPUs (AMD EPYC, Intel Xeon)."]}